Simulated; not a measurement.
{"formula": "Ca2RhIrN2", "space_group": "Pmmm", "property": "optical response and colour of a metal", "method": {"name": "r²SCAN", "program": "dft", "known_error": "In our tests on 21 metals, its reflectance near 633 nm missed the measured one by 4 percentage points in the median, but by 19 to 28 in copper, TiN and AuAl₂, and in an earlier test by 38 in VN."}, "notes": ["The spectrum is that of independent particles, without local fields or spin–orbit coupling. The free electrons' damping isn't calculated, but taken as 0.1 eV. The transitions between bands are smeared by 0.1 eV, and their lifetimes, which would smooth peaks and dips, are left out.", "The lowest plasmon is taken as the first energy at which ε₁ rises through zero with an ε₂ under 2, or under 5 if that zero is sharp. The strongest peak of energy loss can lie far higher. Over 8 eV ε₁ often grazes zero, so the plasmon can be many eV wide, and another zero could have counted. Its energy hasn't been tested against measurement."], "values": {"unscreened_plasma_energy_of_free_electrons_eV": 5.61, "least_unscreened_plasma_energy_over_polarisations_eV": 2.95, "polarisation_of_plasmon_and_onset": "along a", "lowest_plasmon_eV": 12.76, "interband_onset_eV": null, "reflectance_percent": {"450 nm": 47, "550 nm": 44, "633 nm": 50, "650 nm": 53}, "permittivity_at_633_nm": {"ε1": -4.1, "ε2": 5.1}, "dip_in_reflectance": {"wavelength_nm": 490, "reflectance_percent": 41}, "interband_ε2": {"0.5 eV": 34, "0.75 eV": 24, "1 eV": 18, "1.25 eV": 13, "1.5 eV": 7.9, "2 eV": 5.0, "3 eV": 11, "5 eV": 3.9}, "plasmonic_quality_−ε1/ε2_at_633_nm": 0.8, "colour_CIELAB": {"L*": 73, "a*": 7, "b*": -2, "C*": 7}, "sunlight_absorbed_by_an_opaque_piece_percent": 38, "daylight_through_a_10_nm_film_percent": 51, "width_of_hyperbolic_range_eV": 0.21, "absorption_of_a_small_sphere_in_water_um2_per_um3": {"400 to 700 nm": 25, "700 to 1350 nm": 8.3}, "mean_interband_ε2_from_800_to_2500_nm": 18}, "structure": {"cell": {"a": 3.712, "b": 3.746, "c": 7.029}, "sites": [["Ca", "2q", 0, 0, 0.248], ["Rh", "1f", 0.5, 0.5, 0], ["Ir", "1h", 0.5, 0.5, 0.5], ["N", "1b", 0.5, 0, 0], ["N", "1g", 0, 0.5, 0.5]], "relaxed_in": "r²SCAN", "starting_structure": "a calculated one from the Open Quantum Materials Database"}, "ground_state": {"method": "r²SCAN", "program": "dft", "energy_above_hull_meV_per_atom": 0, "magnetic_order": "none"}, "notes_on_the_results": {"notes": ["A reflectance is a flat surface's at normal incidence, and the colour is that of its mirror reflection in daylight. They and ε are means over polarisations. The film is free-standing, and the sunlight is AM1.5G. The sphere is far smaller than the wavelength, and a value for a range is a mean over photon energy. The dip is the lowest clear local minimum from 390 to 750 nm, and its place is only rough.", "The crystal is so anisotropic that the film is calculated from the whole tensor of ε, and not from its mean. The film's value is the daylight that passes through flat grains which are much wider than the wavelength, averaged over all their orientations, for unpolarised light that falls face on. A single crystal 10 nm thick would pass 41 to 60%, depending on its orientation. A film whose grains are far smaller than its thickness would pass 51%, by Bruggeman's effective medium. We haven't tested either model of the grains against a measured film, and grains of a size between them can give a value outside both.", "The free electrons' plasma energy is 5.61 eV (6.8 along a, 6.3 along b and 3.0 along c). The plasmon is given for light polarised along a, where the crystal conducts best. That polarisation's ε₁ first rises through zero at 4.11 eV, but with an ε₂ of 2.9 that is too damped to count as a plasmon. With such a loss a zero counts only if its width is under a fifth of its energy, and this one's width is 1.18 eV. The lowest zero that is sharp, or has little loss, is the plasmon at 12.76 eV.", "Up to 8 eV, the mean ε₂ of the transitions between bands has local peaks of 12 at 3.0 eV, 4.2 at 4.5 eV and 4.4 at 6.5 eV. For light polarised along a, the ε₂ of the transitions between bands is already over 1 at 0.3 eV, the lowest energy that is looked at, so no onset is given. A clear window, in which it stays under 1 just above the plasmon, is looked for only where the plasmon lies under 5 eV.", "At 633 nm, by axis, ε is −8.0 + 6.0i along a, −7.3 + 6.5i along b and 3.1 + 2.9i along c. Depending on the polarisation, it reflects 69% along a, 66% along b and 16% along c, a contrast of 54 points by the unrounded values.", "Between 0.5 and 5 eV, a small sphere of it in water absorbs with its most prominent peak at 3.69 eV, where its cross-section for each volume is 83 μm² per μm³ and ε is −2.1 + 3.3i for the polarisation that absorbs most. The sphere's plasmon needs ε₁ near −3.5 and a small ε₂.", "From 2.15 eV to 2.36 eV the crystal is hyperbolic: ε₁ is negative for one polarisation and positive for another, and in both larger in size than ε₂. The loss matters least at 2.24 eV, where ε is −2.9 + 7.0i along a, −7.0 + 5.8i along b and 5.8 + 2.5i along c. Its lower end is set by the negative ε₁, and just beyond it ε is −7.6 + 7.8i along b. Its upper end is set by the negative ε₁, and just beyond it ε is −4.5 + 4.6i along b."]}, "run_times": {"this_property": ["r²SCAN single point with independent-particle optics (6 atoms, 630 k-points, 50 empty bands): 33 min on 4 vCPUs (AMD EPYC)."]}}